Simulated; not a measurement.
{"series": "Cu(CF3C(O)CC(CF3)O)* → Cu* + CF3C(O)CC(CF3)O*, on the clean faces of conductors", "what_changes": "the face", "about": "These values are gathered from the members' own records, and the series may have further members that aren't given here. A pair of members is compared in the methods that have both. The methods disagree on it if two put it in opposite orders, each by more than any stated margin, and it's otherwise too close to tell if one is within that margin. Signs are counted likewise. A percentage is null where the mean size is within the margin. Agreement between methods doesn't show that they're right.", "quantities": [{"quantity": "the reaction's energy, in eV", "methods_and_checks": ["Plane-wave PAW DFT. rev-vdW-DF2 made the structures and vibrations, from starts that learned potentials proposed, and r²SCAN+rVV10, optB88-vdW and RPBE are single points on those structures. optB88-vdW is close kin to rev-vdW-DF2, so their agreement shows little, and RPBE has no dispersion, so it binds large fragments too weakly. A star marks what is adsorbed. Each fragment is alone in its cell on a clean face, where a film that grows is crowded and rough. Energies are electronic, with no zero-point energy unless they say so. Against 9 binding energies of H, O and small molecules on Ru, Rh and Ir, derived from measurements, the mean absolute error was 0.33 eV (29% of the mean size) in rev-vdW-DF2, 0.49 (43%) in r²SCAN+rVV10, 0.33 (29%) in optB88-vdW and 0.29 (25%) in RPBE. In rev-vdW-DF2, all of them were too strong. RPBE's error is mostly that of NH₃ and two alkanes, which it binds too weakly or not at all. In rev-vdW-DF2, 7 differences between them of over 0.2 eV (0.61 on average) were 25% off, and 100% had the right sign. So rev-vdW-DF2 missed our pass mark (0.2 eV and 25%, with differences under 50% off and 85% right in sign). Trends between faces are barely tested. No measured case had a halogen, a precursor or a large ligand, or was on Mo or a compound. In all 26 whole reactions that were checked against tabulated enthalpies (of metal halides, carbonyls and RuO₄), all four methods put the way from the gaseous precursor to the film too far uphill, by a mean 1.6 to 1.9 eV a molecule (47% to 57% of the mean size). Their spread doesn't show this error, and how it's shared among the steps is unknown."], "members": [{"member": "Cu(111)", "rev-vdW-DF2": 0.17, "r²SCAN+rVV10": 0.25, "optB88-vdW": 0.16, "RPBE": 0.09}, {"member": "η₂-CuAl(001)", "rev-vdW-DF2": -0.21, "r²SCAN+rVV10": -0.07, "optB88-vdW": -0.24, "RPBE": -0.29}, {"member": "θ-CuAl₂(001)", "note": "Cu* moves distant atoms of the slab by up to 0.63 Å, so its energy may include a change of the face itself.", "rev-vdW-DF2": -0.29, "r²SCAN+rVV10": -0.35, "optB88-vdW": -0.38, "RPBE": -0.19}, {"member": "θ-CuAl₂(101)", "rev-vdW-DF2": -0.24, "r²SCAN+rVV10": -0.25, "optB88-vdW": -0.35, "RPBE": 0.18}], "agreement": {"margin": 0.05, "all methods but RPBE": {"on_each_member's_sign": {"agree": 4, "disagree": 0}, "on_each_pair's_order": {"agree": 4, "disagree": 0, "too_close_to_tell": 2}}, "all methods": {"on_each_member's_sign": {"agree": 3, "disagree": 1}, "on_each_pair's_order": {"agree": 2, "disagree": 3, "too_close_to_tell": 1}}, "r²SCAN+rVV10 against rev-vdW-DF2": {"on_each_member's_sign": {"agree": 4, "disagree": 0}, "on_each_pair's_order": {"agree": 4, "disagree": 0, "too_close_to_tell": 2}, "mean_difference": 0.0375, "mean_absolute_difference_as_percent_of_the_mean_size": 31.9, "mean_absolute_difference_in_changes_between_members_as_percent_of_their_mean_size": 48.9}, "optB88-vdW against rev-vdW-DF2": {"on_each_member's_sign": {"agree": 4, "disagree": 0}, "on_each_pair's_order": {"agree": 4, "disagree": 0, "too_close_to_tell": 2}, "mean_difference": -0.06, "mean_absolute_difference_as_percent_of_the_mean_size": 26.4, "mean_absolute_difference_in_changes_between_members_as_percent_of_their_mean_size": 25.5}, "RPBE against rev-vdW-DF2": {"on_each_member's_sign": {"agree": 3, "disagree": 1}, "on_each_pair's_order": {"agree": 2, "disagree": 2, "too_close_to_tell": 2}, "mean_difference": 0.09, "mean_absolute_difference_as_percent_of_the_mean_size": 74.7, "mean_absolute_difference_in_changes_between_members_as_percent_of_their_mean_size": 119.1}}}, {"quantity": "the barrier, as the rise from the reactants to the highest of them, the top and the products, in eV", "methods_and_checks": ["Plane-wave PAW DFT. rev-vdW-DF2 made the structures and vibrations, from starts that learned potentials proposed, and r²SCAN+rVV10, optB88-vdW and RPBE are single points on those structures. optB88-vdW is close kin to rev-vdW-DF2, so their agreement shows little, and RPBE has no dispersion, so it binds large fragments too weakly. A star marks what is adsorbed. Each fragment is alone in its cell on a clean face, where a film that grows is crowded and rough. Energies are electronic, with no zero-point energy unless they say so. Against 15 barriers of small molecules on Ru, Rh, Ir and NiAl, derived from measurements (three are those of functionals that match molecular beams, one of them RPBE), the mean absolute error was 0.41 eV (46% of the mean size) in rev-vdW-DF2, 0.50 (55%) in r²SCAN+rVV10, 0.35 (39%) in optB88-vdW and 0.16 (18%) in RPBE. On average rev-vdW-DF2 put the 7 from the gas 0.56 eV (77%) too low, the 5 splittings on the surface 0.29 eV (31%) too low and the 3 recombinations 0.28 eV (22%) too high. In rev-vdW-DF2, 29 differences between them of over 0.2 eV (0.87 on average) were 58% off, and 86% had the right sign. So rev-vdW-DF2 missed our pass mark (0.2 eV and 25%, with differences under 50% off and 85% right in sign). RPBE met it. Trends between faces are barely tested. No measured case had a halogen, a precursor or a large ligand, or was on Mo or a silicide. In all 26 whole reactions that were checked against tabulated enthalpies (of metal halides, carbonyls and RuO₄), all four methods put the way from the gaseous precursor to the film too far uphill, by a mean 1.6 to 1.9 eV a molecule (47% to 57% of the mean size). Their spread doesn't show this error, and how it's shared among the steps is unknown."], "members": [{"member": "Cu(111)", "rev-vdW-DF2": 0.18, "r²SCAN+rVV10": 0.25, "optB88-vdW": 0.16, "RPBE": 0.17}, {"member": "η₂-CuAl(001)", "rev-vdW-DF2": 0.2, "r²SCAN+rVV10": 0.23, "optB88-vdW": 0.22, "RPBE": 0.19}, {"member": "θ-CuAl₂(001)", "note": "Cu* moves distant atoms of the slab by up to 0.63 Å, so its energy may include a change of the face itself.", "rev-vdW-DF2": 0.48, "r²SCAN+rVV10": 0.5, "optB88-vdW": 0.45, "RPBE": 0.6}, {"member": "θ-CuAl₂(101)", "rev-vdW-DF2": 0.35, "r²SCAN+rVV10": 0.55, "optB88-vdW": 0.29, "RPBE": 0.19}], "agreement": {"margin": 0.05, "all methods but RPBE": {"on_each_member's_sign": {"agree": 4, "disagree": 0}, "on_each_pair's_order": {"agree": 4, "disagree": 0, "too_close_to_tell": 2}}, "all methods": {"on_each_member's_sign": {"agree": 4, "disagree": 0}, "on_each_pair's_order": {"agree": 2, "disagree": 0, "too_close_to_tell": 4}}, "r²SCAN+rVV10 against rev-vdW-DF2": {"on_each_member's_sign": {"agree": 4, "disagree": 0}, "on_each_pair's_order": {"agree": 4, "disagree": 0, "too_close_to_tell": 2}, "mean_difference": 0.08, "mean_absolute_difference_as_percent_of_the_mean_size": 26.4, "mean_absolute_difference_in_changes_between_members_as_percent_of_their_mean_size": 55.2}, "optB88-vdW against rev-vdW-DF2": {"on_each_member's_sign": {"agree": 4, "disagree": 0}, "on_each_pair's_order": {"agree": 5, "disagree": 0, "too_close_to_tell": 1}, "mean_difference": -0.0225, "mean_absolute_difference_as_percent_of_the_mean_size": 10.7, "mean_absolute_difference_in_changes_between_members_as_percent_of_their_mean_size": 23.8}, "RPBE against rev-vdW-DF2": {"on_each_member's_sign": {"agree": 4, "disagree": 0}, "on_each_pair's_order": {"agree": 3, "disagree": 0, "too_close_to_tell": 3}, "mean_difference": -0.015, "mean_absolute_difference_as_percent_of_the_mean_size": 24.8, "mean_absolute_difference_in_changes_between_members_as_percent_of_their_mean_size": 80.0}}}]}